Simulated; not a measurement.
{"title": "On CuI(110), one Cu atom takes 1 PMe₃", "sort": "ligand addition", "process": "A model of a step in thermal atomic layer etching. Materials and reagents are varied systematically, so this pair needn't be a known or workable etch.", "surface": "CuI(110). The reacting atom is one of the top Cu atoms, chosen for its low coordination. It starts with 3 I as neighbours, of which no I is terminal.", "notation": "Each energy is that of its equation's right side less the left, so it's negative where energy is released. What isn't in square brackets is a gas. PMe₃ is trimethylphosphine.", "series": [{"series": "On chlorides, heavier halides and chlorinated surfaces, a metal atom takes 1 PMe₃", "what_changes": "the surface", "here": "CuI(110)"}, {"series": "On the (110) face of a copper(I) halide, a metal atom takes 1 PMe₃", "what_changes": "the compound", "here": "CuI"}, {"series": "On CuI(110), one Cu atom takes 1 of a neutral base", "what_changes": "the ligand", "here": "PMe₃"}, {"series": "On CuI(110), one Cu atom takes one PMe₃ after another", "what_changes": "their number", "here": 1}], "method": {"slab": "The slab was cut from the crystal, at r²SCAN+rVV10's lattice, as a stoichiometric and nonpolar one whose ending the learned potential PET-MAD chose. Both its sides were relaxed in r²SCAN+rVV10 before its lowest atoms were held. For this record DFT relaxed all but the 12 held atoms of the slab's 48 (Cu₂₄I₂₄), in a periodic cell of 12.68 by 12.68 Å at 71° (1.52 nm²) that is 27.5 Å high.", "dft": "Plane-wave PAW DFT in our DFT code, with a cutoff of 570 eV (around which the plane waves fade out), a 2×2 mesh of k-points shifted from Γ by 0.5 and 0.5 of a step, Gaussian smearing of 0.02 eV and a dipole correction. Each gas is one molecule in a box, at the same cutoff. Structures were converged on r²SCAN+rVV10's own forces, to 0.03 eV/Å unless a doubt says otherwise, by our optimiser, in which a learned potential only chooses the next point. Each energy is then a single point with a search for lower electronic states, magnetic ones included. The values in HSE06-D3(BJ), rev-vdW-DF2, RPBE and ωB97M-V are such single points on r²SCAN+rVV10's structures, and not those methods' own minima or saddles. RPBE has no dispersion term, so can put a state that dispersion binds, as it does a large adsorbed molecule, far too high.", "search": "Each changed surface was searched with the potential PET-MAD-S 1.6, learned from r²SCAN without spin, with D3(BJ) added, in 144 to 624 relaxations from random starts, short hot dynamics, ligands placed anew and hops of anions. Only forms in which every ligand is whole and bonded to the reacting atom, and no other metal atom has moved by over 1.6 Å, were counted. Those counts include a deeper search, from new starts and with more moves of anions, for the surface without its Cu atom and 1 I. The vacancy was also searched without the limit on moves. Molecules' shapes and spins were searched with the learned potential OrbMol-v2. DFT relaxed the lowest one or few of each, and its own lowest is given. A lower form may exist.", "crystal": "The bulk crystal is CuI in the space group F-43m, relaxed in r²SCAN+rVV10, with a 6×6×6 mesh of k-points."}, "known_errors": ["This sort of step hasn't been checked against measurements on surfaces.", "A search with twice the effort and another seed led DFT to a form of one of the changed surfaces over 0.1 eV lower in 11 of 46 repeated cases (by up to 1.33 eV). Those repeats were made without any deeper search. On halides, slabs with 1.5 to 2.1 times the atoms changed 12 cases' energies by 0.076 eV on average (2.1% of their mean size), and by at most 0.22. VASP, on the same structures and where it found the same total moments, changed 26 cases' energies by 0.035 eV on average (1.3% of their mean size), and by at most 0.18. A finer k-mesh changed 24 cases' energies by 0.007 eV on average (0.2% of their mean size), and by at most 0.08.", "With two or more ligands on the atom, one search alone can miss a far lower form. ", "Molecules and crystals passed our check of the changes between like cases, against measured or tabulated enthalpies, which include the vibrations that these energies lack. r²SCAN+rVV10's mean errors, with their shares of the enthalpies' mean size, were 0.17 eV (5%) for 19 sublimations of halides, 0.10 eV (9%) for 13 gaseous dimers and adducts, 0.31 eV (33%) for 9 gas reactions that each exchange two to four F for Cl (half of it from InF₃ alone) and 0.33 eV (35%) for 4 reactions that form gaseous acetylacetonates. In the first two groups its values mostly lie above the enthalpies. On r²SCAN+rVV10's structures the four shares were 4, 8, 50 and 52% in HSE06-D3(BJ); 11, 10, 39 and 46% in rev-vdW-DF2; 43, 42, 41 and 53% in RPBE; 4, 5, 35 and 24% in ωB97M-V.", "Energies are electronic ones, extrapolated to no smearing, with no zero-point, thermal or entropy terms and no spin–orbit coupling. They hold for this slab and coverage, and the slab's size wasn't varied for this case.", "These are differences between minima. No barrier was calculated, nor any decomposition of the ligands, and each gas is the one written molecule, though some would condense or form larger ones."], "doubts": ["Some of these results are doubtful; see the notes after them."], "values": [{"quantity": "energy to take up the last ligand", "definition": "[the starting surface] + PMe₃ → [the surface with 1 PMe₃ on its Cu atom]", "eV": {"r²SCAN+rVV10": -1.42, "HSE06-D3(BJ)": -1.39, "rev-vdW-DF2": -1.24, "RPBE": -0.49, "ωB97M-V": -1.22}, "agreement": "The 4 methods with dispersion agree on the sign, and span 0.20 eV, or 14% of r²SCAN+rVV10's value. RPBE, without dispersion, has the same sign as r²SCAN+rVV10."}, {"quantity": "energy for the atom to leave with its ligands", "definition": "[the surface with 1 PMe₃ on its Cu atom] → [the surface without its Cu atom and 1 I] + CuI(PMe₃)", "eV": {"r²SCAN+rVV10": 2.66, "HSE06-D3(BJ)": 3.62, "rev-vdW-DF2": 2.21, "RPBE": 0.31, "ωB97M-V": 3.08}, "agreement": "The 4 methods with dispersion agree on the sign, and span 1.41 eV, or 53% of r²SCAN+rVV10's value. RPBE, without dispersion, has the same sign as r²SCAN+rVV10."}, {"quantity": "energy for the atom to leave as its plain halide", "definition": "[the starting surface] → [the surface without its Cu atom and 1 I] + CuI", "eV": {"r²SCAN+rVV10": 3.74, "HSE06-D3(BJ)": 4.42, "rev-vdW-DF2": 3.17, "RPBE": 1.77, "ωB97M-V": 3.94}, "agreement": "The 4 methods with dispersion agree on the sign, and span 1.25 eV, or 33% of r²SCAN+rVV10's value. RPBE, without dispersion, has the same sign as r²SCAN+rVV10."}, {"quantity": "energy of the whole removal from this site", "definition": "[the starting surface] + PMe₃ → [the surface without its Cu atom and 1 I] + CuI(PMe₃)", "eV": {"r²SCAN+rVV10": 1.24, "HSE06-D3(BJ)": 2.22, "rev-vdW-DF2": 0.97, "RPBE": -0.18, "ωB97M-V": 1.86}, "agreement": "The 4 methods with dispersion agree on the sign, and span 1.25 eV, or 101% of r²SCAN+rVV10's value. RPBE, without dispersion, has the opposite sign to r²SCAN+rVV10."}, {"quantity": "energy of the vacancy's healing", "definition": "[the surface without its Cu atom and 1 I] → [the surface without its Cu atom and 1 I, with its other metal atoms free to change sites]", "eV": {"HSE06-D3(BJ)": -0.4, "rev-vdW-DF2": -0.82, "RPBE": -0.42, "ωB97M-V": -0.46}}, {"quantity": "energy of the whole removal from the bulk crystal", "definition": "[one Cu atom's share of the bulk crystal] + PMe₃ → CuI(PMe₃)", "eV": {"r²SCAN+rVV10": 0.21, "HSE06-D3(BJ)": 0.62, "rev-vdW-DF2": 0.09, "RPBE": -0.54, "ωB97M-V": 0.38}, "agreement": "The 4 methods with dispersion agree on the sign, and span 0.53 eV, at least twice the size of r²SCAN+rVV10's value. RPBE, without dispersion, has the opposite sign to r²SCAN+rVV10."}], "notes": ["The energies of leaving and removal are to the vacancy at the atom's own site. Adding the energy of healing gives them once its neighbours have moved."], "states": {"about": "All of these are r²SCAN+rVV10's, unless a key names another method. An atom's number is its place in the cell, and a bonded neighbour is any atom within about 1.3 times the sum of the covalent radii. A slab's gap and edges are those of the whole thin slab at its k-points, surface states and underside included, so they aren't the material's own. Those points omit Γ, so they can overstate even the slab's gap, and serve only to compare states. Where a molecule has no bound empty level, its LUMO is a state of its box. The dipole is the whole cell's, and is positive where its positive end is on top. Numbers differ from state to state. Positions are those of the reacting atom, its ligands and their bonded neighbours, or of the atoms around a vacancy, with the vacuum along +z.", "each": [{"state": "the starting surface", "formula": "Cu₂₄I₂₄", "bonded_neighbours_Å": {"Cu16": "I42 2.52, I38 2.52, I35 2.53"}, "bonds_that_tie_it_to_the_surface_Å": {"Cu16": [2.52, 2.52, 2.53]}, "bader_charges_e": {"Cu16": 0.36}, "gap_eV": {"r²SCAN+rVV10": 2.58, "HSE06-D3(BJ)": 3.56}, "band_edges_from_the_vacuum_eV": {"r²SCAN+rVV10": {"highest_filled": -5.01, "lowest_empty": -2.44}, "HSE06-D3(BJ)": {"highest_filled": -5.78, "lowest_empty": -2.23}}, "dipole_e_Å": 0.01, "positions_Å": "Cu16 4.21 -0.46 11.79; I35 4.22 1.65 10.40; I38 6.33 -1.45 12.74; I42 2.10 -1.45 12.74"}, {"state": "the surface with 1 PMe₃ on its Cu atom", "formula": "Cu₂₄PC₃H₉I₂₄", "other_starts_relaxed_by_dft_lie_higher_by_eV": [0.0, 0.0], "bonded_neighbours_Å": {"Cu16": "P49 2.19, I35 2.62, I38 2.68, I42 2.68"}, "bonds_that_tie_it_to_the_surface_Å": {"Cu16": [2.62, 2.68, 2.68]}, "ligands'_bonds_to_metal_atoms_Å": ["PMe₃: P49–Cu16 2.19"], "rise_from_its_starting_place_Å": 0.93, "bader_charges_e": {"Cu16": 0.33, "P49": 1.77, "sum over the ligands": 0.2}, "gap_eV": {"r²SCAN+rVV10": 2.33, "HSE06-D3(BJ)": 3.33}, "band_edges_from_the_vacuum_eV": {"r²SCAN+rVV10": {"highest_filled": -4.36, "lowest_empty": -2.03}, "HSE06-D3(BJ)": {"highest_filled": -5.12, "lowest_empty": -1.79}}, "dipole_e_Å": 0.58, "positions_Å": "Cu16 4.08 0.23 12.72; I35 4.21 1.56 10.47; I38 6.22 -1.37 12.70; I42 2.07 -1.54 12.54; P49 3.72 1.00 14.75; C50 1.98 1.32 15.17; C51 4.19 -0.27 15.97; C52 4.57 2.48 15.40; H53 1.39 0.42 14.98; H54 1.88 1.61 16.21; H55 1.59 2.12 14.53; H56 5.26 -0.47 15.91; H57 3.66 -1.20 15.74; H58 3.93 0.05 16.98; H59 4.34 2.62 16.46; H60 5.65 2.37 15.27; H61 4.25 3.36 14.84"}, {"state": "PMe₃", "formula": "PC₃H₉", "bader_charges_e": {"P1": 1.6}}, {"state": "the surface without its Cu atom and 1 I", "formula": "Cu₂₃I₂₃", "bonded_neighbours_Å": {"I40": "Cu23 2.47, Cu20 2.51", "I36": "Cu21 2.45, Cu11 2.51", "Cu15": "I43 2.51, I28 2.51, I29 2.52", "Cu21": "I36 2.45, I37 2.48", "I33": "Cu17 2.53, Cu2 2.56, Cu8 2.58", "Cu16": "I38 2.52, I30 2.53, I32 2.54", "Cu17": "I33 2.53, I39 2.55, I25 2.56", "Cu2": "I45 2.55, I33 2.56, I24 2.67, I29 2.69"}, "gap_eV": {"r²SCAN+rVV10": 1.85, "HSE06-D3(BJ)": 2.79}, "dipole_e_Å": -0.33, "positions_Å": "Cu2 8.48 0.34 8.25; Cu15 4.23 -0.35 7.65; Cu16 1.41 3.63 10.55; Cu17 7.30 3.72 10.51; Cu21 8.50 -1.51 11.91; I33 8.38 1.44 10.55; I36 6.22 -1.36 12.77; I40 2.30 -1.13 12.64"}, {"state": "CuI(PMe₃)", "formula": "CuPC₃H₉I", "bonded_neighbours_Å": {"Cu1": "P3 2.12, I2 2.37"}, "bader_charges_e": {"Cu1": 0.25, "I2": -0.53, "P3": 1.81}, "homo_lumo_gap_eV": {"r²SCAN+rVV10": 4.35, "HSE06-D3(BJ)": 4.92}, "positions_Å": "Cu1 8.01 7.44 9.53; I2 6.46 6.34 10.95; P3 9.41 8.42 8.27; C4 8.81 8.82 6.60; C5 10.02 10.02 8.88; C6 10.95 7.49 7.94; H7 9.58 9.32 6.01; H8 7.94 9.47 6.67; H9 8.51 7.90 6.09; H10 10.74 10.46 8.18; H11 10.51 9.88 9.85; H12 9.18 10.70 9.01; H13 11.45 7.28 8.88; H14 10.70 6.54 7.47; H15 11.61 8.06 7.29"}, {"state": "CuI", "formula": "CuI", "bonded_neighbours_Å": {"Cu1": "I2 2.32"}, "bader_charges_e": {"Cu1": 0.34, "I2": -0.34}}, {"state": "the surface without its Cu atom and 1 I, with its other metal atoms free to change sites", "formula": "Cu₂₃I₂₃", "other_starts_relaxed_by_dft_lie_higher_by_eV": [0.08, 0.12], "bonded_neighbours_Å": {"I34": "Cu16 2.56, Cu17 2.57, Cu15 2.60", "I40": "Cu20 2.50, Cu23 2.51", "Cu11": "I30 2.54, I32 2.55, I28 2.56", "Cu17": "I26 2.56, I34 2.57, I39 2.59", "Cu16": "I34 2.56, I33 2.57, I38 2.59", "Cu15": "I34 2.60, I43 2.65, I26 2.94, I33 2.95", "Cu5": "I46 2.56, I28 2.57, I27 2.61", "Cu12": "I37 2.53, I24 2.55, I35 2.67"}, "gap_eV": {"r²SCAN+rVV10": 1.45, "HSE06-D3(BJ)": 2.37}, "dipole_e_Å": -0.17}]}, "notes_on_the_results": {"doubts": ["In the surface with 1 PMe₃ on its Cu atom two Cu atoms are only 2.71 Å apart, against 3.34 at the start, so they may have bonded.", "In the surface without its Cu atom and 1 I two Cu atoms are only 2.52 Å apart, against 3.34 at the start, so they may have bonded.", "Against the bulk crystal the vacancy costs 1.03 eV in r²SCAN+rVV10 but 1.61 in HSE06-D3(BJ), so its form may be peculiar to the former."]}, "run_times": ["r²SCAN+rVV10 relaxation in our DFT code, with the learned potential PET-MAD choosing the steps, 8 runs (46 to 61 atoms): 52 to 405 s each on 16 vCPUs (AMD EPYC, Intel Xeon).", "r²SCAN+rVV10 single point in our DFT code, with a search for lower electronic states, 8 runs (46 to 61 atoms): 168 to 412 s each on 16 vCPUs (AMD EPYC, Intel Xeon, Intel Xeon 6975P-C).", "search for low forms with the learned potential PET-MAD and D3(BJ), 5 runs (46 to 61 atoms): 577 to 1,329 s each on 16 vCPUs (AMD EPYC, Intel Xeon).", "search for low forms with the learned potential PET-MAD and D3(BJ) (48 atoms): 972 s on 32 vCPUs (AMD EPYC).", "rev-vdW-DF2 single point in our DFT code, with a search for lower electronic states, 4 runs (46 to 61 atoms): 75 to 485 s each on 16 vCPUs (AMD EPYC, Intel Xeon).", "RPBE single point in our DFT code, with a search for lower electronic states, 4 runs (46 to 61 atoms): 69 to 242 s each on 16 vCPUs (AMD EPYC, Intel Xeon).", "HSE06-D3(BJ) single point in our DFT code, with a search for lower electronic states, 2 runs (46 to 48 atoms): 32 to 35 s each on one H200.", "ωB97M-V single point in our DFT code, with a search for lower electronic states, 3 runs (46 to 48 atoms): 91 to 99 s each on one H200.", "HSE06-D3(BJ) single point in our DFT code, with a search for lower electronic states, 2 runs (46 to 61 atoms): 32 to 39 s each on one H100.", "ωB97M-V single point in our DFT code, with a search for lower electronic states (61 atoms): 110 s on one H100.", "search for a molecule's low forms with the learned potential OrbMol-v2, 3 runs (2 to 15 atoms): 12 to 50 s each on 8 vCPUs (AMD EPYC).", "r²SCAN+rVV10 relaxation of a molecule in our DFT code, with the learned potential OrbMol-v2 choosing the steps, 3 runs (2 to 15 atoms): 15 to 50 s each on 16 vCPUs (AMD EPYC).", "r²SCAN+rVV10 single point of a molecule in our DFT code, with a search for lower electronic states, 3 runs (2 to 15 atoms): 38 to 111 s each on 8 vCPUs (AMD EPYC).", "rev-vdW-DF2 single point of a molecule in our DFT code, with a search for lower electronic states, 3 runs (2 to 15 atoms): 19 to 52 s each on 8 vCPUs (AMD EPYC).", "RPBE single point of a molecule in our DFT code, with a search for lower electronic states, 3 runs (2 to 15 atoms): 13 to 32 s each on 8 vCPUs (AMD EPYC).", "HSE06-D3(BJ) single point of a molecule in our DFT code, with a search for lower electronic states, 2 runs (2 to 13 atoms): 29 to 32 s each on 8 vCPUs (AMD EPYC).", "ωB97M-V single point of a molecule in our DFT code, with a search for lower electronic states, 2 runs (2 to 13 atoms): 83 to 99 s each on 8 vCPUs (AMD EPYC).", "HSE06-D3(BJ) single point of a molecule in our DFT code, with a search for lower electronic states (15 atoms): 13 s on one H100.", "ωB97M-V single point of a molecule in our DFT code, with a search for lower electronic states (15 atoms): 20 s on one H100.", "r²SCAN+rVV10 single point of the bulk crystal in our DFT code, with a search for lower electronic states (2 atoms): 5 s on 16 vCPUs (AMD EPYC).", "rev-vdW-DF2 single point of the bulk crystal in our DFT code, with a search for lower electronic states (2 atoms): 4 s on 16 vCPUs (AMD EPYC).", "RPBE single point of the bulk crystal in our DFT code, with a search for lower electronic states (2 atoms): 4 s on 16 vCPUs (AMD EPYC).", "HSE06-D3(BJ) single point of the bulk crystal in our DFT code, with a search for lower electronic states (2 atoms): 12 s on one H200.", "ωB97M-V single point of the bulk crystal in our DFT code, with a search for lower electronic states (2 atoms): 19 s on one H200."]}